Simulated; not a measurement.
{"formula": "Gd3ReO8", "space_group": "P2_1/c", "property": "effective masses", "method": {"name": "r²SCAN without spin–orbit coupling or phonons, as the bare bands' conductivity masses, averaged over each edge's carriers at 300 K", "program": "The DFT code and BoltzTraP2 26.3.1", "known_error": "We have no test on magnets or on bands as narrow as its holes', whose masses depend strongly on the functional, and whose real carriers often hop as small polarons."}, "notes": ["A carrier's mass is the harmonic mean over directions.", "The distance to the next band is the least at one k-point, among the states within 0.1 eV of the edge.", "Spin–orbit coupling on its heavy atoms can change the masses markedly.", "The moments are held in their order, which a real crystal may have lost at 300 K. Another order, even of nearly the same energy, can halve or double a heavy mass.", "Coordinates of k are in the reciprocal axes of the conventional cell.", "The remaining notes are on the crystal's structure and ground state.", "The gap in r²SCAN is typically 20 to 30% too narrow, by our tests.", "r²SCAN can choose the wrong magnetic order, or give one to a crystal that really has none."], "caution": "The crystal's structure or ground state is in some doubt; see the notes after the results.", "structure": {"cell": {"a": 7.292, "b": 6.059, "c": 14.582, "beta": 111.15}, "sites": [["Gd", "4e", 0.0962, 0.2412, 0.2012], ["Gd", "4e", 0.1611, 0.2016, 0.4455], ["Gd", "4e", 0.3939, 0.6892, 0.3334], ["Re", "4e", 0.3211, 0.7452, 0.0903], ["O", "4e", 0.0892, 0.6966, 0.9815], ["O", "4e", 0.1468, 0.0279, 0.8413], ["O", "4e", 0.1688, 0.6505, 0.1693], ["O", "4e", 0.1867, 0.528, 0.827], ["O", "4e", 0.2497, 0.0417, 0.0957], ["O", "4e", 0.3771, 0.051, 0.5895], ["O", "4e", 0.4699, 0.2047, 0.7885], ["O", "4e", 0.4748, 0.699, 0.5205]], "relaxed_in": "r²SCAN", "starting_structure": "a measured one from the Crystallography Open Database"}, "values": {"electron_mass_mₑ": 2.9, "electron_masses_by_direction_mₑ": {"at 27° from [101]": 1.6, "along b": 2.7, "at 12° from [10−1]": 22}, "electron_density_of_states_mass_mₑ": 3.4, "effective_density_of_conduction_states_at_300_K_per_cm3": 1.5e+20, "conduction_bottom_at": "zone-boundary point k = (0.5, 0, 0)", "distance_to_the_next_conduction_band_of_its_spin_eV": 0.02, "hole_mass_mₑ": 11, "hole_masses_by_direction_mₑ": {"along a": 7.0, "along b": 11, "normal to the ab plane": 32}, "hole_density_of_states_mass_mₑ": 7.6, "effective_density_of_valence_states_at_300_K_per_cm3": 5.3e+20, "valence_top_at": "Γ", "distance_to_the_next_valence_band_of_its_spin_eV": 0.0}, "ground_state": {"method": "r²SCAN", "program": "dft", "energy_above_hull_meV_per_atom": 0, "magnetic_order": "antiferromagnetic", "kind_of_order_is_decided_in_this_method": false}, "notes_on_the_results": {"notes": ["The remaining notes are on the crystal's structure and ground state.", "Learned potentials relaxed some other structures of this formula and put them higher, and DFT didn't calculate them, so one may still be lower.", "The magnetic order is undecided, since the lowest states are too close to rank with confidence."]}, "run_times": {"this_property": ["r²SCAN single point with band energies, 10 runs (48 atoms, 60 k-points, spin-polarised): from 1.8 min (bands at 14 k-points) to 6.4 min (bands at 160 k-points) on 16 vCPUs (AMD EPYC), summing to 44 min.", "BoltzTraP2, band interpolation and Boltzmann transport (48 atoms, 38 bands, 512 irreducible k-points): 52 s on 4 vCPUs (AMD EPYC).", "Together these used 12 vCPU-hours."]}}